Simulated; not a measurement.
{"formula": "Ti6MnAs2", "space_group": "P-62m", "property": "electric field gradients and quadrupole couplings", "method": {"name": "r²SCAN", "program": "dft", "known_error": "In our tests on 74 crystals, none a known magnet or with a U, 83 quadrupole couplings lay typically 10% from the measured ones, but small ones can be far off, and in four salts with nearly degenerate d orbitals Fe's Mössbauer splittings were mostly 1.6 to 3 times too large."}, "notes": ["The gradients are for atoms at rest. Vzz is the tensor's principal value of largest size. A coupling is the size of eQVzz/h, for the isotope's tabulated quadrupole moment Q (Stone, IAEA, INDC(NDS)-0833, 2021). A site's number counts its element's sites in the structure's order.", "The gradients are those of the magnetic state, whose order, uneven filling of the orbitals or slight distortion can give a site a gradient or an asymmetry that the structure's symmetry forbids. Where it makes a site's atoms differ, the largest is given. An NQR line leaves out the hyperfine field of that order, which would split it.", "The remaining notes are on the crystal's structure and ground state.", "r²SCAN can give a metal moments that are too large, or that the real one lacks, and can choose the wrong order."], "caution": "Some of these results are doubtful; see the notes after them.", "values": {"sites": {"Ti1": {"Vzz_1e21_V_per_m2": -4.06, "asymmetry": 0.27, "isotope": "49Ti", "quadrupole_coupling_size_MHz": 24.2, "highest_NQR_line_MHz": 5.15}, "Ti2": {"Vzz_1e21_V_per_m2": 1.08, "asymmetry": 0.81, "isotope": "49Ti", "quadrupole_coupling_size_MHz": 6.46, "highest_NQR_line_MHz": 1.29}, "Mn": {"Vzz_1e21_V_per_m2": 3.75, "asymmetry": 0.0, "isotope": "55Mn", "quadrupole_coupling_size_MHz": 29.9, "highest_NQR_line_MHz": 8.98}, "As": {"Vzz_1e21_V_per_m2": 1.42, "asymmetry": 0.0, "Vzz_axis": "along c", "isotope": "75As", "quadrupole_coupling_size_MHz": 10.7, "highest_NQR_line_MHz": 5.34}}}, "structure": {"cell": {"a": 6.907, "c": 3.445}, "sites": [["Ti", "3f", 0.412, 0, 0], ["Ti", "3g", 0.7515, 0, 0.5], ["Mn", "1a", 0, 0, 0], ["As", "2d", "1/3", "2/3", 0.5]], "relaxed_in": "r²SCAN", "starting_structure": "a calculated one from the Open Quantum Materials Database"}, "ground_state": {"method": "r²SCAN", "program": "dft", "energy_above_hull_meV_per_atom": 38, "magnetic_order": "ferromagnetic"}, "notes_on_the_results": {"notes": ["By Löwdin's projections, As's p orbital along the axis of Vzz holds 1.32 electrons, and the two across it 1.36 each on average. These counts move charge from anions to cations, so they compare only between sites with like neighbours, and to about 0.03 electron. In our tests an imbalance of under 0.2 electron followed the gradient poorly.", "At Ti1, Ti2 and Mn, a coarser mesh of k-points may change the gradient by up to a quarter, or by 0.04 × 10²¹ V/m² where it is small.", "Where the asymmetry is near 1, Vzz's sign and axis say little."]}, "run_times": {"this_property": ["r²SCAN single point with electric field gradients, 2 runs (9 atoms, spin-polarised): 52 s (1,458 k-points) and 1.8 min (3,456 k-points) on 16 vCPUs (AMD EPYC).", "r²SCAN single point (9 atoms, 896 k-points, spin-polarised): 2.6 min on 4 vCPUs (AMD EPYC).", "Together these used 53 vCPU-minutes."]}}